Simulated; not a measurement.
{"formula": "Sc12Co6Cu", "space_group": "Im-3", "property": "electric field gradients and quadrupole couplings", "method": {"name": "r²SCAN", "program": "dft", "known_error": "In our tests on 74 crystals, none a known magnet or with a U, 83 quadrupole couplings lay typically 10% from the measured ones, but small ones can be far off, and in four salts with nearly degenerate d orbitals Fe's Mössbauer splittings were mostly 1.6 to 3 times too large."}, "notes": ["The gradients are for atoms at rest. Vzz is the tensor's principal value of largest size. A coupling is the size of eQVzz/h, for the isotope's tabulated quadrupole moment Q (Stone, IAEA, INDC(NDS)-0833, 2021).", "The gradients are those of the magnetic state, whose order, uneven filling of the orbitals or slight distortion can give a site a gradient or an asymmetry that the structure's symmetry forbids. Where it makes a site's atoms differ, the largest is given. An NQR line leaves out the hyperfine field of that order, which would split it.", "The remaining notes are on the crystal's structure and ground state.", "r²SCAN puts the magnetic metals Cr, Fe and Co too low in energy beside many of their compounds, so one that has been made can seem unstable, most of all where that element is among its competing phases.", "r²SCAN can give a metal moments that are too large, or that the real one lacks, and can choose the wrong order."], "caution": "Some of these results are doubtful; see the notes after them.", "values": {"sites": {"Sc": {"Vzz_1e21_V_per_m2": -2.07, "asymmetry": 0.49, "Vzz_axis": "at 76° to its shortest bond (to Co)", "isotope": "45Sc", "quadrupole_coupling_size_MHz": 11.0, "highest_NQR_line_MHz": 2.3}, "Co": {"Vzz_1e21_V_per_m2": 4.88, "asymmetry": 0.56, "isotope": "59Co", "quadrupole_coupling_size_MHz": 49.5, "highest_NQR_line_MHz": 10.3}, "Cu": {"Vzz_1e21_V_per_m2": 0.0}}}, "structure": {"cell": {"a": 8.914}, "sites": [["Sc", "24g", 0, 0.195, 0.2939], ["Co", "12e", 0.12, 0, 0.5], ["Cu", "2a", 0, 0, 0]], "relaxed_in": "r²SCAN", "starting_structure": "a calculated one from the Alexandria database"}, "ground_state": {"method": "r²SCAN", "program": "dft", "energy_above_hull_meV_per_atom": 93, "magnetic_order": "ferrimagnetic"}, "notes_on_the_results": {"notes": ["At Co, a coarser mesh of k-points may change the gradient by up to a quarter, or by 0.04 × 10²¹ V/m² where it is small."]}, "run_times": {"this_property": ["r²SCAN single point with electric field gradients, 4 runs (19 atoms, spin-polarised): from 47 s (500 k-points) to 2.2 min (256 k-points) on 16 vCPUs, summing to 4.9 min."]}}